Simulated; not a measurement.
{"fragment": "CuI", "formula": "CuI", "face": "η₂-CuAl(001)", "about": "Part of a network of reactions for the thermal atomic layer deposition of CuAl on itself. The slab was cut from the crystal at rev-vdW-DF2's lattice (a = 12.064, b = 4.085, c = 6.914 Å), and is 11.3 Å thick, with its lowest 70% of atoms held and Al and Cu outermost. That cell is monoclinic, with β = 124.9°. In rev-vdW-DF2 it had the lowest surface energy of 43 endings of 6 low-index faces that aren't polar, each in its smallest cell, at chemical potentials midway between those of the film's equilibria with its two neighbouring solids. In rev-vdW-DF2's tests of this slab with Cl, CO and an adatom, a finer k-mesh than the energies' moved an energy of adsorption by up to 0.02 eV (1.6%), a wider cell (where the site was the same) by 0.01 eV (1.1%), and more held layers by 0.05 eV (3.6%), where the percentages are of those energies' mean size. The film is taken to be this form of the crystal, though it may grow in another, or be amorphous.", "method": "Plane-wave PAW DFT. rev-vdW-DF2 made the structures and vibrations, from starts that learned potentials proposed, and r²SCAN+rVV10, optB88-vdW and RPBE are single points on those structures. optB88-vdW is close kin to rev-vdW-DF2, so their agreement shows little, and RPBE has no dispersion, so it binds large fragments too weakly. A star marks what is adsorbed. Each fragment is alone in its cell on a clean face, where a film that grows is crowded and rough. Energies are electronic, with no zero-point energy unless they say so. The slab is Al60Cu55, with its lowest 80 atoms held, in a cell of 1.23 nm² by 27.5 Å, with a dipole correction. Its k-mesh is 2×2 shifted for structures and 3×3 shifted for energies, which are extrapolated from a Gaussian smearing of 0.2 eV. Each energy had a search for lower electronic states. rev-vdW-DF2's also tested for a magnet, and the other methods have spin only where it found one. Free molecules and solids were relaxed in rev-vdW-DF2 too, in cells and meshes of their own, and each method has one cutoff for them and the slab. Atoms count as bonded within 1.22 times the sum of their covalent radii plus 0.1 Å, and hollows of different stacking aren't told apart. Wavenumbers are with the slab held still, so by the reduced mass the stretch of a bond to one of its atoms is too low, by up to about half where that atom is much the lighter.", "search": "The learned potential PET-MAD relaxed 40 starts, which were made by bringing the free molecule down onto the face, and as that could put its centre on the slab, 24 more that were docked. It then tried 16 changes to the lowest. Another learned potential relaxed 48 more starts. DFT relaxed 2 of the proposed structures.", "known_errors": ["Against 9 binding energies of H, O and small molecules on Ru, Rh and Ir, derived from measurements, the mean absolute error was 0.33 eV (29% of the mean size) in rev-vdW-DF2, 0.49 (43%) in r²SCAN+rVV10, 0.33 (29%) in optB88-vdW and 0.29 (25%) in RPBE. In rev-vdW-DF2, all of them were too strong. RPBE's error is mostly that of NH₃ and two alkanes, which it binds too weakly or not at all. In rev-vdW-DF2, 7 differences between them of over 0.2 eV (0.61 on average) were 25% off, and 100% had the right sign. So rev-vdW-DF2 missed our pass mark (0.2 eV and 25%, with differences under 50% off and 85% right in sign). Trends between faces are barely tested. No measured case had a halogen, a precursor or a large ligand, or was on Mo or a compound.", "In all 26 whole reactions that were checked against tabulated enthalpies (of metal halides, carbonyls and RuO₄), all four methods put the way from the gaseous precursor to the film too far uphill, by a mean 1.6 to 1.9 eV a molecule (47% to 57% of the mean size). Their spread doesn't show this error, and how it's shared among the steps is unknown.", "A random 75 early fragments were searched again, about three times as hard and from another seed. In rev-vdW-DF2 that found a state over 0.1 eV lower (3% of a mean formation energy) in 6 of them, by at most 0.8 eV. The larger ones among them had had about 50 to 65 starts on PET-MAD, where later ones have 112."], "adsorption_energy_eV": {"reaction": "CuI(g) → CuI*", "rev-vdW-DF2": -3.3, "r²SCAN+rVV10": -3.64, "optB88-vdW": -3.33, "RPBE": -2.58, "range": "1.06 eV, 33% of their mean size (0.34 eV without RPBE)", "signs": "agree"}, "formation_energy_eV": {"reaction": "Cu(solid) + HI(g) → CuI* + 0.5 H2(g)", "rev-vdW-DF2": -1.64, "r²SCAN+rVV10": -1.63, "optB88-vdW": -1.74, "RPBE": -1.4, "range": "0.34 eV, 21% of their mean size (0.11 eV without RPBE)", "signs": "agree"}, "desorption": {"about": "Whole, by detailed balance with an ideal gas, assuming that every collision sticks with no barrier, on 15 sites a nm². It may react sooner. The adsorbate's atoms vibrate harmonically on a rigid slab, with imaginary modes and those under 50 cm⁻¹ raised to that, which understates the entropy of what is loosely bound.", "°C": [200, 300, 400], "rev-vdW-DF2_zero_point_change_on_adsorbing_eV": 0.02, "free_energy_of_adsorption_at_10_Pa_eV": {"rev-vdW-DF2": [-2.08, -1.84, -1.6], "r²SCAN+rVV10": [-2.42, -2.18, -1.94], "optB88-vdW": [-2.11, -1.87, -1.62], "RPBE": [-1.36, -1.12, -0.88]}, "log10_rate_constant_per_s": {"rev-vdW-DF2": [-18.4, -12.4, -8.3], "r²SCAN+rVV10": [-22.0, -15.4, -10.8], "optB88-vdW": [-18.7, -12.7, -8.5], "RPBE": [-10.8, -6.1, -2.9], "range": [11.2, 9.3, 7.9], "range_without_RPBE": [3.6, 3.0, 2.5]}}, "in_rev-vdW-DF2": {"bonded": "Cu to 3 Al and 2 Cu; I to 1 Al", "bonds_to_the_slab_Å": {"Cu1–Cu(s)": [2.46, 2.52], "Cu1–Al(s)": [2.48, 2.48, 2.72], "I2–Al(s)": [2.79]}, "own_bonds_Å": {"Cu1–I2": 2.51}, "bader_charge_e": -0.93, "bader_charges_e": {"Cu1": -0.41, "I2": -0.52}, "work_function_eV": {"clean": 4.09, "with_it": 4.4}, "d_band_centre_of_the_bonded_atoms_when_clean_eV": -3.59, "largest_move_of_a_slab_atom_Å": 0.36, "wavenumbers_cm-1": "24 58 77 106 119 223", "poses_and_their_eV_above_it_on_the_structures_mesh": [["Cu to 3 Al and 2 Cu; I to 1 Al", 0.0], ["Cu to 3 Al and 2 Cu; I to 1 Al", 0.19]], "structure_Å": "Cu1 0.00 0.00 1.28; I2 0.98 1.67 2.88; Cu(s) 0.05 0.09 -1.24; Al(s) 1.26 2.13 0.15; Cu(s) -1.07 -1.81 -0.01; Al(s) -2.13 0.49 0.10; Al(s) 1.46 -1.63 0.10"}, "run_times": ["a search for a fragment's poses with the learned potential PET-MAD (117 atoms): 278 s on 16 vCPUs (AMD EPYC).", "relaxations with a learned potential, and not DFT (117 atoms): 7 s on one shared H100.", "rev-vdW-DF2 relaxation of a slab, 3 runs (115 to 117 atoms): 109 to 243 s each on 16 vCPUs (AMD EPYC, Intel Xeon).", "rev-vdW-DF2 single point on a slab, with a search for lower electronic states, 3 runs (115 to 117 atoms): 61 to 696 s each on 16 vCPUs (AMD EPYC, Intel Xeon).", "r²SCAN+rVV10 single point on a slab, with a search for lower electronic states, 2 runs (115 to 117 atoms): 171 to 337 s each on 16 vCPUs (AMD EPYC, Intel Xeon).", "optB88-vdW single point on a slab, with a search for lower electronic states, 2 runs (115 to 117 atoms): 228 to 266 s each on 16 vCPUs (Intel Xeon).", "RPBE single point on a slab, with a search for lower electronic states, 2 runs (115 to 117 atoms): 43 to 66 s each on 16 vCPUs (AMD EPYC).", "rev-vdW-DF2 force constants of an adsorbate by finite differences in the DFT code (117 atoms): 366 s on 16 vCPUs (Intel Xeon)."]}